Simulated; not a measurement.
{"formula": "AgNpSbS4", "space_group": "Imma", "property": "band gap", "method": {"name": "HSE06, without phonons or spin–orbit coupling", "program": "dft", "known_error": "We have no test on such magnets, and in our tests on four magnetic dioxides of actinides HSE06 missed the measured gap by 0.3 eV on average."}, "notes": ["Whether the gap is direct is judged in the zone of the magnetic cell, which is twice as large as the crystal's primitive cell and folds its bands.", "Spin–orbit coupling, which is left out, splits a partly filled f shell, and may change this gap markedly.", "The remaining notes are on the crystal's structure and ground state.", "A partly filled 5f shell has several states in r²SCAN, and a calculation can end in one that is up to 0.1 eV per atom above the lowest, with another gap and another ranking of the magnetic orders.", "The ground state's moments on neptunium are the spins alone, without the orbital moments that spin–orbit coupling brings. The real moments on neptunium, and their order, may be quite different, or they may vanish.", "r²SCAN puts the filled 5f levels of neptunium too high and the empty ones too low, so the real gap may be much wider than r²SCAN's.", "r²SCAN+rVV10 can choose the wrong magnetic order, or give one to a crystal that really has none."], "caution": "Some of these results are doubtful; see the notes after them.", "values": {"band_gap_eV": 1.24, "gap_type": "indirect, but nearly direct", "least_direct_gap_eV": 1.26, "band_gap_with_spin_orbit_eV": null}, "structure": {"cell": {"a": 7.749, "b": 8.039, "c": 11.253}, "sites": [["Ag", "4e", 0, 0.25, 0.6293], ["Np", "4a", 0, 0, 0], ["Sb", "4c", 0.25, 0.25, 0.25], ["S", "8h", 0, 0.0084, 0.238], ["S", "8i", 0.2344, 0.25, 0.007]], "relaxed_in": "r²SCAN+rVV10", "starting_structure": "a calculated one from the Alexandria database"}, "ground_state": {"method": "r²SCAN+rVV10", "program": "dft", "energy_above_hull_meV_per_atom": 44, "band_gap_eV": 0.39, "band_gap_with_spin_orbit_eV": 0.43, "magnetic_order": "antiferromagnetic"}, "notes_on_the_results": {"notes": ["HSE06's state is the lower of two that were found with the d or f orbitals filled differently, by 16 meV per atom.", "HSE06 with spin–orbit coupling isn't set up here for magnets. The change that the coupling makes in r²SCAN+rVV10 would leave a gap of 1.28 eV, but what it does to this partly filled shell there needn't hold in HSE06.", "The remaining notes are on the crystal's structure and ground state.", "The ground state's band edges weren't searched for again with spin–orbit coupling, so its gap with that may be too wide.", "A run with spin–orbit coupling can settle in several states, so it was started both afresh and from the saved density of a run without the coupling. The fresh start was repeated, since it first lost the moments, and that repeat started from larger moments. The start from the density gives the values with the coupling, since it ended 121 meV per Np atom below that repeat, which had a gap of 0.81 eV. These starts can't rule out a still lower state. Each run that read the density was on the DFT code, and its time includes a repeat of the run that saved it."]}, "run_times": {"this_property": ["HSE06 single point with band energies, 2 runs (28 atoms, 18 k-points, bands at 9 k-points, spin-polarised): 18 to 31 min each on 32 vCPUs (Intel Xeon).", "PBEsol+U single point, 2 runs (28 atoms, 4 k-points, spin-polarised): 34 s to 9.1 min each on 4 vCPUs (Intel Xeon).", "PBEsol+U search for the lowest filling of the orbitals (28 atoms, 4 k-points, spin-polarised, light settings): 3.8 min on 4 vCPUs (Intel Xeon).", "Together these used 27 vCPU-hours."]}}